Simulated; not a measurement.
{"material": "amorphous SiO₂/largely crystalline HfO₂ with an oxide layer of Sr, at 3.6×10¹⁴ cations/cm²", "family": "thinner and thicker dipole layers between amorphous silica and largely crystalline hafnia", "design": {"dopant": "Sr", "codopant": null, "share": 50, "cations": 4}, "added_cations_1e14_per_cm2": {"Sr": 3.63}, "method": "Learned potentials made this structure. NEP89 quenched the two films, and PET-MAD relaxed them, and then, with every mass set to 25 u, melted the middle of the stack at 5000 K, held it at 3200 K for 4.5 ps, cooled it to 1400 K in 9 ps and then to 100 K, and relaxed it. r²SCAN at 500 eV (PAW, Γ point, dipole correction) then relaxed it for up to 12 steps, towards 0.12 eV/Å. Atoms tagged 0 stayed where the potentials put them, and those tagged 2 moved as one body. The undoped stacks' and crystalline oxides' values were calculated beforehand in the DFT code, with the same PAW files. A threshold shift is the vacuum step of a blank, which is the same stack with a layer of HfO₂, less this stack's. The blank's layer has as many cations as this one. What HSE06 adds to the blank is taken from a blank with eight. No cell was tested for whether bonds still join the silica to the hafnia.", "check_against_measurements": "At this dose the method failed its check. With La, Al and Y, mean shifts from the blank were 0.165 V off, where predicting no shift gives 0.166, though the three came out in the measured order. From the stack with no layer, which wasn't the check's zero, they were 0.05 V off. The measured values were interpolated or scaled from other doses, and the other elements and quantities are unchecked at this one. Measured with Sr alone, in other stacks: the most negative of five caps of unknown dose (Kirsch et al., Applied Physics Letters, 2008), whose shifts were 0.25 to 0.6 V in size (Sivasubramani et al., VLSI Symposium 2007).", "limits": "There is no silicon channel, gate metal or fixed charge, and the layer was put at the interface by hand. The potentials have no explicit long-range electrostatics. PET-MAD's energies favour large dipoles more than r²SCAN's do, so it probably exaggerates differences between layers. The slab's free faces can set its gap. The melt's height is fixed by an assumed volume for each oxide, which the added thickness mostly repeats.", "note": "This is one small glass. Its step scatters from glass to glass by 0.6 to 1.2 V, depending on the layer, so only the mean of many is a prediction. A state's shares are as the DFT code divides it among the atoms, and another division would give other shares.", "zero_of_the_shifts": "The blank only adds HfO₂ to HfO₂, which should shift nothing, yet its vacuum step lies 0.21 ± 0.05 V from that of the stack with no layer, for an unknown cause. So the zero of these shifts is unsure by about that much, and those from the blank were mostly more negative than the measured ones.", "threshold_shift_of_all_cells_V": {"mean": -0.639, "standard_error": 0.076, "cells": 128, "mean_from_the_stack_with_no_layer": -0.425}, "r2SCAN": {"vacuum_step_hafnia_less_silica_eV": -0.032, "slab_gap_eV": 3.762, "highest_filled_state_shares": {"Si": 0.0, "O": 0.94, "Hf": 0.04, "Sr": 0.02}, "lowest_empty_state_shares": {"Si": 0.23, "O": 0.71, "Hf": 0.02, "Sr": 0.03}, "threshold_shift_V": -1.907, "largest_force_left_eV_per_angstrom": 0.113, "dopants": {"Sr": {"effective_coordination_number": 4.89, "oxygen_bond_angstrom": 2.464, "share_of_its_oxygens_on_Si": 0.41, "share_of_its_oxygens_on_Hf": 0.76}}, "Si_O_Si_bridges": 44, "oxygens_on_one_Si": 8, "O_O_bonds": 0}, "structure_from_the_learned_potentials": {"cell_angstrom": [10.5, 10.5, 28.0], "elements": "Si O O Si O O O O O O O O O O Si O O O O Si O Si O Si O O O Si O O Si O Si Si O O O O O Si O O Si Si Si Si Si O O O O O O Si Si O O O Si Si Si Si O O O O O O Si Si O O O O O Hf O O Hf Hf O O O Hf Hf O Hf O Hf O O Hf O O O O O O O O O O Hf Hf O Hf O Hf Hf Hf O O Hf O O O O O O O O Hf O O O O O O Hf O O Hf O Hf Hf O Hf O Hf Hf Hf O O O O Sr O Sr Sr O Sr O", "tags": "01100000110010110111111101010010011001101110101111100110110000110000011012222112121222122211122222122121112111112111221112112121122211112221212211111111", "positions_angstrom": [[5.218, 5.362, 8.103], [3.62, 6.782, 10.392], [7.856, 3.815, 9.088], [4.324, 3.213, 6.214], [1.137, 1.319, 6.03], [6.629, 0.207, 6.232], [0.399, 10.289, 8.184], [4.559, 6.758, 7.544], [2.353, 4.292, 10.21], [3.356, 3.529, 14.737], [2.836, 3.386, 5.572], [2.194, 7.564, 6.76], [1.1, 8.246, 9.906], [7.838, 1.337, 8.35], [1.344, 3.273, 9.429], [8.608, 5.872, 10.42], [4.456, 1.588, 6.343], [9.105, 9.352, 9.854], [8.074, 8.087, 11.814], [8.839, 1.633, 12.403], [5.561, 5.303, 9.642], [5.505, 0.508, 9.917], [4.152, 0.494, 10.789], [2.655, 4.448, 11.819], [0.028, 6.51, 5.612], [10.414, 1.863, 12.564], [10.154, 7.907, 7.765], [7.862, 6.481, 11.792], [5.563, 3.87, 5.338], [4.366, 4.037, 7.637], [1.36, 1.773, 11.912], [4.326, 9.26, 6.392], [7.028, 4.199, 6.04], [9.098, 4.831, 9.198], [8.355, 5.983, 13.245], [3.38, 8.829, 8.756], [7.637, 2.713, 6.248], [6.601, 9.949, 10.524], [4.499, 10.052, 13.268], [1.472, 2.885, 6.309], [2.978, 8.787, 11.562], [9.924, 8.518, 15.094], [8.063, 9.507, 11.087], [0.607, 7.782, 6.442], [2.737, 8.143, 10.095], [0.201, 0.11, 6.563], [8.86, 9.793, 15.317], [6.059, 2.029, 10.063], [8.049, 2.298, 13.662], [8.555, 0.042, 12.216], [2.24, 3.009, 12.461], [1.792, 2.91, 7.9], [9.182, 0.542, 6.251], [4.886, 5.886, 10.962], [7.58, 2.342, 9.604], [9.522, 5.233, 7.661], [4.256, 4.746, 11.904], [1.306, 1.882, 10.29], [10.381, 8.952, 8.997], [7.81, 1.194, 6.748], [5.103, 0.162, 6.784], [3.623, 8.076, 7.331], [10.411, 4.001, 9.645], [8.47, 2.204, 10.933], [5.194, 0.178, 8.392], [0.514, 9.245, 5.728], [6.644, 5.122, 7.335], [0.252, 3.848, 5.836], [9.777, 5.136, 6.074], [3.509, 10.247, 12.071], [1.903, 5.49, 12.781], [8.309, 4.967, 5.352], [8.61, 4.602, 16.334], [5.38, 8.409, 20.837], [5.381, 5.69, 20.653], [1.883, 6.944, 22.234], [1.882, 5.691, 20.653], [5.19, 5.014, 16.742], [8.757, 5.283, 18.36], [5.378, 1.689, 22.226], [1.912, 7.377, 17.871], [3.628, 0.396, 22.591], [3.496, 9.823, 18.934], [7.129, 9.527, 21.123], [0.13, 4.282, 21.14], [1.877, 3.164, 20.844], [3.567, 8.643, 17.088], [7.126, 2.836, 22.66], [8.877, 1.689, 22.229], [8.88, 3.167, 20.848], [7.374, 7.362, 15.844], [8.936, 2.543, 15.574], [7.097, 4.281, 19.006], [7.129, 8.091, 22.657], [1.873, 0.441, 20.639], [8.884, 5.695, 20.659], [8.876, 0.442, 20.64], [1.882, 8.411, 20.836], [4.968, 7.495, 18.045], [0.127, 2.836, 22.662], [5.378, 0.438, 20.639], [2.077, 4.651, 16.686], [3.63, 4.279, 21.133], [1.952, 0.676, 18.478], [0.055, 9.497, 18.947], [5.551, 5.634, 18.523], [3.631, 8.093, 22.655], [1.853, 5.473, 18.448], [8.993, 6.316, 15.232], [1.581, 4.46, 14.704], [8.792, 9.525, 17.009], [7.348, 6.762, 18.55], [5.38, 6.943, 22.235], [9.743, 6.761, 17.315], [8.159, 1.81, 17.305], [3.656, 4.696, 18.968], [7.126, 0.394, 22.596], [3.633, 5.648, 22.608], [5.349, 9.559, 16.618], [7.222, 9.812, 18.976], [3.378, 7.919, 15.274], [3.631, 9.527, 21.119], [5.455, 2.252, 16.253], [1.792, 9.851, 16.857], [7.131, 5.648, 22.613], [3.189, 2.042, 17.89], [8.881, 8.414, 20.845], [0.178, 1.577, 18.47], [9.02, 0.53, 18.522], [5.38, 3.163, 20.841], [0.138, 5.648, 22.616], [1.876, 1.689, 22.227], [0.101, 4.625, 18.982], [3.985, 3.469, 16.571], [6.82, 8.425, 17.499], [0.461, 6.14, 14.904], [0.132, 9.529, 21.121], [0.125, 0.394, 22.596], [8.883, 6.946, 22.241], [0.272, 8.481, 17.246], [7.129, 4.281, 21.138], [0.154, 3.221, 15.02], [3.628, 2.837, 22.657], [0.135, 8.092, 22.655], [2.075, 0.429, 12.437], [5.82, 1.231, 14.297], [9.651, 0.688, 15.221], [5.641, 8.1, 14.281], [1.573, 7.904, 13.738], [7.415, 9.836, 14.669], [5.492, 1.05, 18.289], [6.169, 6.484, 11.776]]}, "structure_after_r2SCAN": {"cell_angstrom": [10.5, 10.5, 28.0], "elements": "Si O O Si O O O O O O O O O O Si O O O O Si O Si O Si O O O Si O O Si O Si Si O O O O O Si O O Si Si Si Si Si O O O O O O Si Si O O O Si Si Si Si O O O O O O Si Si O O O O O Hf O O Hf Hf O O O Hf Hf O Hf O Hf O O Hf O O O O O O O O O O Hf Hf O Hf O Hf Hf Hf O O Hf O O O O O O O O Hf O O O O O O Hf O O Hf O Hf Hf O Hf O Hf Hf Hf O O O O Sr O Sr Sr O Sr O", "tags": "01100000110010110111111101010010011001101110101111100110110000110000011012222112121222122211122222122121112111112111221112112121122211112221212211111111", "positions_angstrom": [[5.218, 5.362, 8.103], [3.625, 6.821, 10.41], [7.852, 3.818, 9.077], [4.324, 3.213, 6.214], [1.137, 1.319, 6.03], [6.629, 0.207, 6.232], [0.399, 10.289, 8.184], [4.559, 6.758, 7.544], [2.36, 4.333, 10.14], [3.352, 3.56, 14.608], [2.836, 3.386, 5.572], [2.194, 7.564, 6.76], [1.088, 8.232, 9.89], [7.838, 1.337, 8.35], [1.349, 3.278, 9.422], [8.603, 5.899, 10.355], [4.456, 1.588, 6.343], [9.084, 9.342, 9.816], [8.054, 8.077, 11.764], [8.828, 1.609, 12.382], [5.556, 5.32, 9.634], [5.494, 0.538, 9.911], [4.141, 0.516, 10.77], [2.629, 4.528, 11.749], [0.028, 6.51, 5.612], [10.396, 1.856, 12.507], [10.154, 7.907, 7.765], [7.853, 6.474, 11.733], [5.563, 3.87, 5.338], [4.366, 4.037, 7.637], [1.355, 1.818, 11.904], [4.326, 9.26, 6.392], [7.028, 4.199, 6.04], [9.1, 4.822, 9.188], [8.353, 5.913, 13.142], [3.38, 8.829, 8.756], [7.637, 2.713, 6.248], [6.603, 9.994, 10.524], [4.525, 10.0, 13.212], [1.472, 2.885, 6.309], [2.904, 8.856, 11.532], [9.895, 8.443, 14.973], [8.059, 9.507, 11.063], [0.607, 7.782, 6.442], [2.723, 8.158, 10.092], [0.201, 0.11, 6.563], [8.829, 9.71, 15.179], [6.023, 2.069, 10.009], [8.023, 2.265, 13.627], [8.618, 0.012, 12.176], [2.108, 3.142, 12.434], [1.792, 2.91, 7.9], [9.182, 0.542, 6.251], [4.878, 5.895, 10.953], [7.561, 2.349, 9.592], [9.522, 5.233, 7.661], [4.244, 4.734, 11.856], [1.353, 1.891, 10.278], [10.381, 8.952, 8.997], [7.81, 1.194, 6.748], [5.103, 0.162, 6.784], [3.623, 8.076, 7.331], [10.402, 3.978, 9.643], [8.418, 2.188, 10.928], [5.194, 0.178, 8.392], [0.514, 9.245, 5.728], [6.644, 5.122, 7.335], [0.252, 3.848, 5.836], [9.777, 5.136, 6.074], [3.509, 10.278, 12.062], [1.907, 5.61, 12.668], [8.309, 4.967, 5.352], [8.566, 4.507, 16.222], [5.299, 8.306, 20.672], [5.3, 5.587, 20.487], [1.802, 6.842, 22.069], [1.801, 5.588, 20.487], [5.156, 4.969, 16.584], [8.685, 5.213, 18.249], [5.297, 1.586, 22.061], [1.865, 7.296, 17.711], [3.547, 0.293, 22.425], [3.422, 9.736, 18.762], [7.048, 9.424, 20.958], [0.049, 4.179, 20.975], [1.796, 3.062, 20.679], [3.518, 8.572, 16.932], [7.046, 2.734, 22.495], [8.796, 1.586, 22.063], [8.799, 3.065, 20.682], [7.342, 7.282, 15.692], [8.944, 2.476, 15.512], [7.02, 4.203, 18.844], [7.048, 7.988, 22.491], [1.792, 0.338, 20.474], [8.803, 5.593, 20.493], [8.796, 0.34, 20.474], [1.801, 8.308, 20.671], [4.914, 7.433, 17.876], [0.047, 2.733, 22.496], [5.297, 0.336, 20.473], [1.984, 4.586, 16.549], [3.549, 4.176, 20.968], [1.868, 0.583, 18.308], [-0.01, 9.41, 18.785], [5.487, 5.573, 18.37], [3.55, 7.99, 22.49], [1.769, 5.402, 18.306], [8.958, 6.219, 15.144], [1.55, 4.419, 14.575], [8.727, 9.437, 16.856], [7.281, 6.697, 18.396], [5.3, 6.84, 22.07], [9.693, 6.676, 17.189], [8.048, 1.692, 17.155], [3.584, 4.613, 18.78], [7.046, 0.292, 22.43], [3.552, 5.545, 22.442], [5.3, 9.498, 16.436], [7.142, 9.718, 18.816], [3.354, 7.807, 15.127], [3.55, 9.425, 20.954], [5.364, 2.213, 16.194], [1.731, 9.757, 16.676], [7.05, 5.545, 22.448], [3.091, 1.959, 17.75], [8.8, 8.311, 20.68], [0.09, 1.479, 18.221], [8.944, 0.426, 18.366], [5.299, 3.061, 20.676], [0.057, 5.546, 22.451], [1.796, 1.586, 22.062], [0.028, 4.531, 18.832], [3.912, 3.443, 16.466], [6.759, 8.353, 17.34], [0.412, 6.085, 14.781], [0.051, 9.427, 20.956], [0.044, 0.292, 22.431], [8.802, 6.843, 22.076], [0.23, 8.394, 17.09], [7.049, 4.179, 20.973], [0.159, 3.146, 14.918], [3.547, 2.734, 22.491], [0.054, 7.989, 22.489], [2.133, 0.535, 12.479], [5.85, 1.098, 14.334], [9.61, 0.61, 15.083], [5.596, 7.984, 14.155], [1.512, 7.902, 13.665], [7.402, 9.717, 14.498], [5.411, 0.973, 18.165], [6.159, 6.498, 11.75]]}, "run_times": ["melt and quench of 2 cells with the learned potential PET-MAD, 64 runs (152 atoms): 2,214 to 6,472 s each on 4 vCPUs (AMD EPYC, Intel Xeon).", "r²SCAN relaxation, 128 runs (152 atoms): 79 to 532 s each on 16 vCPUs (AMD EPYC, Intel Xeon).", "HSE06 single point, 4 runs (152 atoms): 392 to 471 s each on 16 vCPUs (AMD EPYC)."]}